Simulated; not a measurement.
{"formula": "Cr2S3", "space_group": "P-31c", "property": "dielectric response", "method": {"name": "r²SCAN finite displacements for the vibrations and the Born charges, by forces and Berry phases, and PBEsol+U (U = 2.8 eV on Cr) perturbation theory for the electronic permittivity, at 0 K, in its magnetic order and averaged over that order's domains", "program": "dft", "known_error": "In our tests on magnetic insulators, nearly all with a U, PBEsol's electronic permittivity on its own structures was typically 17% above the measured one (17 crystals, whose mean errors ran from 5 to 40%), and in CrN, where it stood in as it does here, both permittivities were about 35% above those of one measured film."}, "notes": ["The remaining notes are on the crystal's structure and ground state.", "r²SCAN can choose the wrong magnetic order, or give one to a crystal that really has none."], "caution": "Some of these results are doubtful; see the notes after them.", "values": {"static_permittivity": null, "electronic_permittivity": null, "ionic_permittivity": null, "refractive_index": null, "principal_refractive_indices": null, "birefringence": null, "reflectance_below_the_gap": null, "electronic_polarisability_Å3_per_formula_unit": null, "static_permittivity_tensor": null, "electronic_permittivity_tensor": null, "born_charges_e": null, "infrared_active_frequencies_cm-1": null, "permittivity_that_each_adds": null, "other_optical_frequencies_cm-1": null, "highest_polar_longitudinal_frequency_cm-1": null}, "structure": {"cell": {"a": 5.953, "c": 11.265}, "sites": [["Cr", "2b", 0, 0, 0], ["Cr", "2c", "1/3", "2/3", 0.25], ["Cr", "4f", "1/3", "2/3", 0.5127], ["S", "12i", 0.0158, 0.343, 0.1193]], "relaxed_in": "r²SCAN", "starting_structure": "a calculated one from the Materials Project"}, "ground_state": {"method": "r²SCAN", "program": "dft", "energy_above_hull_meV_per_atom": 0, "magnetic_order": "ferrimagnetic", "kind_of_order_is_decided_in_this_method": false}, "notes_on_the_results": {"notes": ["Perturbation theory here doesn't take r²SCAN with spin, so the electronic permittivity is PBEsol+U's, on the same structure. HSE06 gave no electronic permittivity. The response to a field didn't converge with the k-points of our usual mesh, and no finer one was run. So PBEsol stood in for HSE06, with a U of 2.8 eV on Cr. In our tests PBEsol+U's value was 8 to 34% above HSE06's in seven magnets, and 81% in one with a narrow gap, so it doesn't compare well with another crystal's in HSE06.", "The numbers that follow are only as calculated, and are too unsure to count as results. The response to a field didn't converge with the k-points of our usual mesh, and a run on a finer one gave no result. The DFT code puts the error of ε∞ at 1.3.", "Electronic permittivity ε∞, with the ions held: 14.89 in the plane of a and b and 15.71 along c, with a mean of 15.16. Well below the gap and above the vibrations, the mean gives a refractive index of 3.894, and the birefringence is 0.104, with the higher index for a field along c.", "Born charges in e, as means over directions: Cr1 +2.52 (principal values +1.44, +3.06 and +3.06), Cr2 +3.19 (principal values +2.04, +2.04 and +5.49), Cr3 +2.21 (principal values +1.30, +2.66 and +2.66), S −1.69 (principal values −2.79, −1.21 and −1.07).", "Static permittivity, with the ions free and the cell held: 18.1 in the plane of a and b and 20.2 along c, with a mean of 18.8. Of the 3.67 that the ions add to the mean permittivity, 1.53 comes from the vibration at 351 cm⁻¹ (kinetic energy 61% S and 39% Cr), 0.87 from that at 227 cm⁻¹ (71% Cr and 29% S) and 0.48 from that at 359 cm⁻¹ (63% S and 37% Cr). The lowest vibration that adds 0.1 or more is at 222 cm⁻¹ (74% Cr and 26% S), and adds 0.18. The polar vibrations' mean frequency, weighted by what each adds and taken over inverse squares, is 290 cm⁻¹. That leaves out those under 222 cm⁻¹, which together add only 0.10.", "Optical vibrations at Γ, without the longitudinal shift, run from 81 to 389 cm⁻¹, and number 57. The lowest optical vibration's kinetic energy is 51% Cr and 49% S, and the highest one's 68% S and 32% Cr. With the field that a long polar wave brings, the polar vibrations reach 380 cm⁻¹ at most, so the highest frequency is still the 389 of one that isn't polar.", "A comparison in PBEsol, with a U of 2.8 eV on Cr, on the crystal relaxed again, gave no result. The response to a field would need more k-points than we allow for this cell. That relaxation, and any run in PBEsol with phonons or Berry phases, count in this record's times, but not in its values.", "The remaining notes are on the crystal's structure and ground state.", "The magnetic order is undecided, since the lowest states are too close to rank with confidence.", "In its magnetic order, a distortion shifts atoms by up to 0.04 Å, which is averaged out in the structure that is given.", "Without a U, the gap in r²SCAN of a compound with moments on an open d shell can be several times too narrow."]}, "run_times": {"this_property": ["r²SCAN finite-difference Γ-point phonons with their ground state (20 atoms, 75 k-points, spin-polarised): 12 min on 16 vCPUs (AMD EPYC).", "r²SCAN single point with Berry-phase polarisation, 21 runs (20 atoms, 196 k-points, spin-polarised): 2.0 to 8.0 min each on 16 vCPUs (AMD EPYC), summing to 1.8 h.", "HSE06 single point (20 atoms, 32 k-points, spin-polarised): 66 s on 16 vCPUs (AMD EPYC).", "HSE06 DFPT permittivity and Born charges with their ground state (20 atoms, 32 k-points, spin-polarised): 41 min on 32 vCPUs (AMD EPYC).", "PBEsol+U single point, 18 runs (20 atoms, 32 k-points, spin-polarised): from 11 s (light settings) to 60 s on 4 vCPUs (AMD EPYC), summing to 10 min.", "PBEsol+U single point, 3 runs (20 atoms, spin-polarised): from 12 s (150 k-points) to 19 s (192 k-points) on 16 vCPUs (AMD EPYC), summing to 44 s.", "PBEsol+U search for the lowest filling of the orbitals, 3 runs (20 atoms, 9 k-points, spin-polarised, light settings): 7 to 8 s each on 4 vCPUs (AMD EPYC), summing to 23 s.", "PBEsol+U single point with band energies, 4 runs (20 atoms, 150 k-points, spin-polarised): from 10 s (bands at 3 k-points) to 31 s (bands at 69 k-points) on 16 vCPUs (AMD EPYC), summing to 79 s.", "PBEsol+U DFPT permittivity and Born charges with their ground state, 3 runs (20 atoms, spin-polarised): from 7.2 min (150 k-points, 600-point k-mesh for the field's response in a reduced basis) to 50 min (576 k-points) on 32 vCPUs, summing to 81 min.", "PBEsol+U relaxation (20 atoms, 75 k-points, spin-polarised, 6 steps): 17 s on 16 vCPUs (AMD EPYC).", "PBEsol+U DFPT Γ-point phonons, permittivity and Born charges with their ground state (20 atoms, 150 k-points, 600-point k-mesh for the field's response in a reduced basis, spin-polarised): 29 min on 32 vCPUs (AMD EPYC).", "Together these used 114 vCPU-hours."]}}